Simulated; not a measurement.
{"formula": "Sr4CoMn2O9", "space_group": "P1", "property": "band gap and magnetic moments under pressure", "method": {"name": "r²SCAN+U (U = 2.3 eV on Co and 1.7 eV on Mn), from cells of slightly less and more volume with the shape and atoms relaxed, at 0 K", "program": "dft", "known_error": "In our tests of r²SCAN on nine mostly stiff crystals without moments, the gap's dE/d ln V was on average 1.0 eV from the measured one and its dE/dP 7 meV per GPa, though a soft crystal's error per GPa can be many times that, and those tests say nothing of a magnet's slopes."}, "notes": ["The remaining notes are on the crystal's structure and ground state.", "In our tests on oxides, the gap in r²SCAN with a U missed measured ones by 0.5 eV on average, and was about as often too wide as too narrow.", "r²SCAN+U can choose the wrong magnetic order, or give one to a crystal that really has none.", "With a U, an order of the d orbitals can distort a crystal far more than it really does."], "caution": "Some of these results are doubtful; see the notes after them.", "values": {"gap_slope_with_pressure_meV_per_GPa": 8.1, "gap_slope_with_log_volume_eV": -0.95, "least_direct_gap_slope_with_log_volume_eV": -1.24, "log_moment_slope_with_log_volume": 0.23, "hydrostatic_bulk_modulus_GPa": 118}, "structure": {"cell": {"a": 7.796, "b": 9.582, "c": 9.584, "alpha": 60.03, "beta": 89.94, "gamma": 89.97}, "sites": [["Sr", "1a", 0, 0, 0], ["Sr", "1a", 0.0004, 0.2844, 0.3549], ["Sr", "1a", 0.2467, 0.974, 0.3633], ["Sr", "1a", 0.249, 0.6487, 0.0162], ["Sr", "1a", 0.2498, 0.3028, 0.6912], ["Sr", "1a", 0.4962, 0.3105, 0.3807], ["Sr", "1a", 0.4962, 0.9505, 0.025], ["Sr", "1a", 0.4976, 0.6658, 0.6656], ["Sr", "1a", 0.7473, 0.3346, 0.691], ["Sr", "1a", 0.7482, 0.618, 0.0471], ["Sr", "1a", 0.7499, 0.974, 0.3326], ["Sr", "1a", 0.9992, 0.6418, 0.7141], ["Co", "1a", 0.5089, 0.3069, 0.0285], ["Co", "1a", 0.746, 0.9807, 0.6897], ["Co", "1a", 0.9878, 0.637, 0.3573], ["Mn", "1a", 0.0851, 0.9755, 0.6894], ["Mn", "1a", 0.1736, 0.3095, 0.0222], ["Mn", "1a", 0.323, 0.6429, 0.3564], ["Mn", "1a", 0.4114, 0.9748, 0.6903], ["Mn", "1a", 0.6531, 0.6427, 0.3564], ["Mn", "1a", 0.8435, 0.3089, 0.0227], ["O", "1a", 0.0064, 0.4562, 0.0392], ["O", "1a", 0.0066, 0.1459, 0.17], ["O", "1a", 0.0066, 0.3251, 0.8597], ["O", "1a", 0.1857, 0.4796, 0.371], ["O", "1a", 0.1861, 0.6582, 0.504], ["O", "1a", 0.1871, 0.7914, 0.1935], ["O", "1a", 0.2479, 0.9757, 0.8414], ["O", "1a", 0.249, 0.1273, 0.5382], ["O", "1a", 0.2487, 0.824, 0.6898], ["O", "1a", 0.3098, 0.472, 0.8739], ["O", "1a", 0.3105, 0.1615, 0.0072], ["O", "1a", 0.3108, 0.2952, 0.1854], ["O", "1a", 0.49, 0.4953, 0.5197], ["O", "1a", 0.4903, 0.6258, 0.2096], ["O", "1a", 0.4902, 0.8055, 0.3403], ["O", "1a", 0.548, 0.8111, 0.8464], ["O", "1a", 0.5497, 0.1315, 0.6984], ["O", "1a", 0.5508, 0.9821, 0.5276], ["O", "1a", 0.7047, 0.2932, 0.1903], ["O", "1a", 0.7057, 0.1579, 0.0067], ["O", "1a", 0.7056, 0.4753, 0.8719], ["O", "1a", 0.7909, 0.6586, 0.5073], ["O", "1a", 0.7914, 0.7935, 0.19], ["O", "1a", 0.7919, 0.4749, 0.3724], ["O", "1a", 0.9449, 0.1382, 0.6816], ["O", "1a", 0.946, 0.8205, 0.8515], ["O", "1a", 0.9489, 0.9676, 0.5335]], "relaxed_in": "r²SCAN+U (U = 2.3 eV on Co and 1.7 eV on Mn)", "starting_structure": "a calculated one from the Materials Project"}, "ground_state": {"method": "r²SCAN+U", "program": "dft", "energy_above_hull_meV_per_atom": 0, "band_gap_eV": 2.53, "magnetic_order": "ferrimagnetic", "kind_of_order_is_decided_in_this_method": false}, "notes_on_the_results": {"notes": ["With 2% less and more volume (steps of 0.02 in ln V), and the shape and atoms relaxed, in the same magnetic order, the pressure changes by +2.46 and −2.24 GPa, which is a bulk modulus of 118 GPa. Each 1% of volume changes a by 0.26%, b by 0.37% and c by 0.37%, and the angles too.", "The r²SCAN+U gap changes by +18 meV when squeezed and by −20 meV when stretched, so dE/d ln V is −0.95 eV and dE/dP is 8.1 meV per GPa.", "The least direct gap changes by +25 meV when squeezed and by −25 meV when stretched, so its dE/d ln V is −1.24 eV and its dE/dP is 10.6 meV per GPa.", "The integral of the spin density's size, which is 0.59 μB per atom, changes by −0.46% when squeezed and by +0.47% when stretched, so d ln m/d ln V is 0.23. The net moment doesn't change.", "A slope of under 1 eV in the volume is within the method's error, so even its sign is unsure.", "The remaining notes are on the crystal's structure and ground state.", "The crystal's structure is within 0.1 Å of space group C2.", "The crystal's relaxation began in space group P321 with 48 atoms in the primitive cell, and didn't keep that symmetry.", "The magnetic order is undecided, since the lowest states are too close to rank with confidence."]}, "run_times": {"this_property": ["r²SCAN+U relaxation in a fixed cell, 9 runs (48 atoms, 64 k-points, spin-polarised): from 4.2 min (1 step) to 2.0 h (32 steps) on 16 vCPUs (AMD EPYC), summing to 4.8 h.", "r²SCAN+U single point with band energies, 3 runs (48 atoms, 64 k-points, bands at 64 k-points, spin-polarised): 4.3 to 7.2 min each on 16 vCPUs (AMD EPYC), summing to 19 min.", "Together these used 81 vCPU-hours."]}}